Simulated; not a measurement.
{"formula": "LiPoO2Br", "space_group": "P2_1/m", "property": "Bader charges", "method": {"name": "r²SCAN, with Bader's analysis of the density", "program": "our DFT code", "known_error": "In our tests on over 100 crystals, our DFT code's and VASP's mean charges of an element differed by 0.01 e in the median, and by about 0.3 e at most, in perchlorates, where our DFT code's match a calculation with all the electrons."}, "notes": ["Sites are numbered by element in the order of the structure's list, and are given only where an element's atoms differ by 0.05 e or more.", "A Bader charge is not an oxidation state: in a salt it's usually smaller, and in an alloy it also counts how the atoms share the space.", "Our own script averages the atoms' charges, and gives any maximum of the density on a bond between two like atoms of a non-metal or metalloid to those atoms.", "The values leave out spin–orbit coupling.", "The remaining notes are on the crystal's structure and ground state.", "Nearly all the compounds of Po from which the hull is built are copies of like elements' compounds, so a missing competing phase is likelier than usual.", "Without spin–orbit coupling, the gap in r²SCAN of a compound of Pb, Bi or Po can be far wider than the real one, as it is in PbTe and Bi₂Te₃.", "With spin–orbit coupling a gap in r²SCAN is usually too narrow, so it needn't be nearer the real one than the gap without."], "values": {"mean_charges_e": {"Li": 0.91, "Po": 2.29, "O": -1.26, "Br": -0.68}, "charges_of_unlike_sites_e": {"O1": -1.29, "O2": -1.24}, "mean_basin_volumes_Å3": {"Li": 3.5, "Po": 18.6, "O": 16.4, "Br": 38.7}}, "structure": {"cell": {"a": 6.346, "b": 4.103, "c": 7.192, "beta": 89.46}, "sites": [["Li", "2e", 0.0676, 0.25, 0.3847], ["Po", "2e", 0.19, 0.25, 0.8767], ["O", "2e", 0.0254, 0.25, 0.6485], ["O", "2e", 0.9352, 0.25, 0.0838], ["Br", "2e", 0.4725, 0.25, 0.2684]], "relaxed_in": "r²SCAN", "starting_structure": "a guess, made by putting other elements into another crystal's structure, with its cell estimated from like compounds, by learned potentials and a fit to DFT's volumes"}, "ground_state": {"method": "r²SCAN", "program": "our DFT code", "energy_above_hull_meV_per_atom": 0, "magnetic_order": "none"}, "run_times": {"this_property": ["Our DFT code, r²SCAN single point with Bader charges (10 atoms, 216 k-points): 43 s on 4 vCPUs (Intel Xeon)."]}}